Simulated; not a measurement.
{"formula": "La2MgSi3", "space_group": "Fmmm", "property": "orbital make-up of the electronic states", "method": {"name": "r²SCAN, with Löwdin's projections of the states", "program": "our DFT code", "known_error": "In our tests on 61 crystals, our DFT code and VASP agreed within 0.05 eV on a centre and 1 point on a share nine times in ten, but another choice of orbitals often changes a share by 10 to 60% of itself, and typically moves a centre by 0.1 eV, or by 0.3 for an early metal's d and 0.7 for a metal's p."}, "notes": ["Our DFT code projects the states on free atoms' orbitals, made orthogonal by Löwdin's method, and our own script averages over energy, so counts and shares are approximate.", "A shell's centre is the mean energy of the middle 80% of its filled states, over all its element's atoms, and its marks are the means around their 10% and 90% points. Its count includes its share of the bonds, so a formally empty shell has one too.", "Energies are from the Fermi level, and states are counted down to −12 eV, or −17 for La 5d and Si 3p. A shell may have gaps between its marks, so its centre is a mean and needn't be a level. Weight in a distant band can pull a mark far out, and the centre too.", "Densities of states are of both spins, and are converged to about 5%, except beside narrow peaks and in dips. Those at the Fermi level are averaged over about 0.1 eV, so beside a steep edge they take in its tail.", "The rest of the states lies in shells that aren't named, such as most elements' outer s, or in no orbital, as between the atoms. Most metals' empty p shells aren't projected on, so their neighbours' counts and shares take in part of that weight.", "The d shell of La is wide enough to take in part of the neighbours' states, so its weight in the filled states and at the Fermi level can be too high.", "The f shell of La is empty in the free atom, so its count is mixed in from other states, and its weight in the filled states and at the Fermi level depends much on the projection."], "structure": {"cell": {"a": 8.537, "b": 8.887, "c": 14.728}, "sites": [["La", "8f", 0.25, 0.25, 0.25], ["La", "8h", 0, 0.2418, 0], ["Mg", "8i", 0, 0, 0.3349], ["Si", "8i", 0, 0, 0.1617], ["Si", "16n", 0.2422, 0, 0.0805]], "relaxed_in": "r²SCAN", "starting_structure": "a calculated one from the Alexandria database"}, "values": {"filled_shells": {"La 5d": {"electrons_per_atom": 2.4, "centre_eV": -2.11, "lower_mark_eV": -6.9, "upper_mark_eV": -0.4}, "La 4f": {"electrons_per_atom": 0.1, "centre_eV": -1.78, "lower_mark_eV": -5.4, "upper_mark_eV": -0.2}, "Si 3p": {"electrons_per_atom": 3.0, "centre_eV": -3.26, "lower_mark_eV": -6.8, "upper_mark_eV": -1.4}}, "states_at_the_fermi_level_per_eV_per_atom": 0.29, "mean_states_per_eV_per_atom_in_ranges_from_the_fermi_level": {"−1.5 to 0 eV": 0.39, "−0.3 to 0 eV": 0.38, "0 to 0.3 eV": 0.38, "0 to 1.5 eV": 0.66}, "shares_at_the_fermi_level_percent": {"La 5d": 54, "Si 3p": 20, "La 4f": 9, "the rest": 17}, "states_at_the_fermi_level_per_eV_per_atom_of_its_element": {"La 5d": 0.47, "La 4f": 0.08, "Si 3p": 0.12}}, "ground_state": {"method": "r²SCAN", "program": "our DFT code", "energy_above_hull_meV_per_atom": 69, "magnetic_order": "none"}, "notes_on_the_results": {"notes": ["Within 1.5 eV of the Fermi level the density of states, per eV and atom and averaged over about 0.1 eV, is highest (1.08) at the upper end of that range. Within 1.5 eV of the Fermi level it is lowest (0.22) at −1.20 eV."]}, "run_times": {"this_property": ["Our DFT code, r²SCAN single point with density of states (12 atoms, 6×6×6 k-mesh, 12×12×12 k-mesh for the density of states): 33 s on 16 vCPUs (AMD EPYC)."]}}